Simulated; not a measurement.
{"formula": "HfZr9Al2", "space_group": "P4/mmm", "property": "orbital make-up of the electronic states", "method": {"name": "r²SCAN, with Löwdin's projections of the states", "program": "our DFT code", "known_error": "In our tests on 61 crystals, our DFT code and VASP agreed within 0.05 eV on a centre and 1 point on a share nine times in ten, but another choice of orbitals often changes a share by 10 to 60% of itself, and typically moves a centre by 0.1 eV, or by 0.3 for an early metal's d and 0.7 for a metal's p."}, "notes": ["Our DFT code projects the states on free atoms' orbitals, made orthogonal by Löwdin's method, and our own script averages over energy, so counts and shares are approximate.", "A shell's centre is the mean energy of the middle 80% of its filled states, over all its element's atoms, and its marks are the means around their 10% and 90% points. Its count includes its share of the bonds, so a formally empty shell has one too.", "Energies are from the Fermi level, and states are counted down to −17 eV. A shell may have gaps between its marks, so its centre is a mean and needn't be a level. Weight in a distant band can pull a mark far out, and the centre too.", "Densities of states are of both spins, and are converged to about 5%, except beside narrow peaks and in dips. Those at the Fermi level are averaged over about 0.1 eV, so beside a steep edge they take in its tail.", "The rest of the states lies in shells that aren't named, such as most elements' outer s, or in no orbital, as between the atoms. Most metals' empty p shells aren't projected on, so their neighbours' counts and shares take in part of that weight.", "These states are calculated without spin–orbit coupling, which would split Hf 5d."], "structure": {"cell": {"a": 4.429, "c": 13.318}, "sites": [["Hf", "1a", 0, 0, 0], ["Zr", "1c", 0.5, 0.5, 0], ["Zr", "2e", 0, 0.5, 0.5], ["Zr", "2h", 0.5, 0.5, 0.3388], ["Zr", "4i", 0, 0.5, 0.1726], ["Al", "2g", 0, 0, 0.3365]], "relaxed_in": "r²SCAN", "starting_structure": "a calculated one from the Alexandria database"}, "values": {"filled_shells": {"Hf 5d": {"electrons_per_atom": 2.9, "centre_eV": -1.47, "lower_mark_eV": -2.8, "upper_mark_eV": -0.3}, "Zr 4d": {"electrons_per_atom": 3.1, "centre_eV": -1.49, "lower_mark_eV": -3.2, "upper_mark_eV": -0.3}, "Al 3p": {"electrons_per_atom": 2.4, "centre_eV": -2.24, "lower_mark_eV": -3.7, "upper_mark_eV": -0.8}}, "states_at_the_fermi_level_per_eV_per_atom": 0.95, "mean_states_per_eV_per_atom_in_ranges_from_the_fermi_level": {"−1.5 to 0 eV": 1.04, "−0.3 to 0 eV": 1.04, "0 to 0.3 eV": 0.96, "0 to 1.5 eV": 1.01}, "shares_at_the_fermi_level_percent": {"Zr 4d": 74, "Hf 5d": 8, "Al 3p": 6, "the rest": 12}, "states_at_the_fermi_level_per_eV_per_atom_of_its_element": {"Hf 5d": 0.95, "Zr 4d": 0.94, "Al 3p": 0.33}}, "ground_state": {"method": "r²SCAN", "program": "our DFT code", "energy_above_hull_meV_per_atom": 43, "magnetic_order": "none"}, "notes_on_the_results": {"notes": ["Within 1.5 eV of the Fermi level the density of states, per eV and atom and averaged over about 0.1 eV, is highest (1.53) at +0.55 eV. It stays above half of that from −2.08 to +1.28 eV, which reaches beyond those 1.5 eV. Within 1.5 eV of the Fermi level it is lowest (0.49) at +1.40 eV."]}, "run_times": {"this_property": ["Our DFT code, r²SCAN single point with density of states (12 atoms, 192 k-points, 1,125-point k-mesh for the density of states): 19 s on 16 vCPUs (AMD EPYC)."]}}